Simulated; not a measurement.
{"formula": "Ta2Co12P7", "space_group": "P-6", "property": "relaxed structure and formation energy", "method": {"name": "r²SCAN", "program": "dft", "known_error": "On magnetic metals in our tests, it missed measured formation enthalpies by 0.08 eV per atom and volumes by 2% on average. Its competing phases and elements may have used any of our builds. Put on one zero, their energies agreed within 0.13 meV per atom in nine of ten, but about one magnetic run in fifty ended in another state."}, "notes": ["A learned potential took the relaxation's first steps, and DFT finished it. No distortion of lower symmetry was looked for, except any that an order of spins or orbitals brings, so the crystal may be unstable against one.", "The values with spin–orbit coupling rest on a further run, with no atom moved and the spins started along c. All the others leave it out.", "The hull is built from a list of measured and predicted phases of these elements, in the same method. Most of those were relaxed by a learned potential and then loosely by DFT, which in a few left the potential's cell as it was.", "In our tests the cohesive energies of 22 transition metals missed by 0.4 eV per atom on average, and a compound carries its elements' errors in proportion.", "The states at the Fermi level are averaged over about 0.1 eV.", "A label such as Ta1 counts that element's sites, in the structure's order.", "The formation energy is relative to bcc Ta, ferromagnetic fcc Co (lower in r²SCAN than its usual form) and black P (measured enthalpies usually start from red P or else from white P, which lies higher).", "Our list of phases has no other structure of this formula, so none was compared.", "r²SCAN puts the magnetic metals Cr, Fe and Co too low in energy beside many of their compounds, so one that has been made can seem unstable, most of all where that element is among its competing phases. In our tests, the formation energies of CoSb, Co₂P, Zr₂Co, HfCo₂, FeGe, FeSi and Cr₃Si lay about 0.1 to 0.2 eV per atom above measured ones, but those of Pt's alloys with Cr or Fe (CrPt₃, FePt, FePt₃ and Fe₃Pt) lay about as far below.", "r²SCAN can give a metal moments that are too large, or that the real one lacks, and can choose the wrong order."], "values": {"formation_energy_eV_per_atom": -0.558, "energy_above_hull_meV_per_atom": 0, "cohesive_energy_eV_per_atom": 5.14, "band_gap_eV": 0.0, "states_at_fermi_level_per_eV_per_atom": 0.33, "unenhanced_sommerfeld_coefficient_mJ_per_K2_per_mol_of_atoms": 0.78, "density_g_per_cm3": 9.13, "volume_Å3_per_atom": 11.14, "magnetic_order": "ferromagnetic", "kind_of_order_is_decided_in_this_method": true, "net_moment_μB_per_formula_unit": 9.2, "formation_energy_with_spin_orbit_eV_per_atom": -0.555, "band_gap_with_spin_orbit_eV": 0.0, "states_at_fermi_level_with_spin_orbit_per_eV_per_atom": 0.31, "dimensions_of_bonding": 3, "is_polar": false, "nearest_neighbours_Å": {"Co–P": 2.12, "Ta–P": 2.71}, "neighbours": {"Ta1 and Ta2": "6 P at 2.71 to 2.72 Å, 12 Co at 2.81 to 3.31 Å and 2 Ta at 3.49 Å [TaP₆ trigonal prism]", "Co1": "4 P (1 at 2.13, 1 at 2.16 and 2 at 2.30 Å), 5 Co (1 at 2.48, 2 at 2.54 and 2 at 2.63 Å) and 3 Ta (2 at 2.81 and 1 at 3.16 Å) [CoP₄ tetrahedron, angles 98 to 114°]", "Co2": "4 P (1 at 2.12, 1 at 2.19 and 2 at 2.21 Å), 7 Co at 2.48 to 2.64 Å and 1 Ta at 2.97 Å [CoP₄ tetrahedron, angles 98 to 115°]", "Co3": "4 P (1 at 2.14, 1 at 2.22 and 2 at 2.24 Å), 5 Co (2 at 2.51, 2 at 2.54 and 1 at 2.59 Å) and 3 Ta (2 at 2.86 and 1 at 3.05 Å) [CoP₄ tetrahedron, angles 102 to 112°]", "Co4": "5 P (1 at 2.25, 2 at 2.40 and 2 at 2.49 Å) and 7 Co (1 at 2.59, 4 at 2.63 and 2 at 2.64 Å)", "P1": "9 Co (3 at 2.12 and 6 at 2.49 Å)", "P2 and P3": "7 Co at 2.13 to 2.40 Å and 2 Ta at 2.71 to 2.72 Å"}, "lowest_mixture_of_other_formulas": [{"formula": "Co2P", "space_group": "Fm-3m", "share_of_atoms": 0.714, "formation_energy_eV_per_atom": -0.455, "structure_is_by_analogy": true}, {"formula": "TaCoP", "space_group": "Pnma", "share_of_atoms": 0.286, "formation_energy_eV_per_atom": -0.799, "structure_is_from": "the Materials Project"}], "energy_above_that_mixture_meV_per_atom": -4}, "structure": {"cell": {"a": 8.802, "c": 3.486}, "sites": [["Ta", "1a", 0, 0, 0], ["Ta", "1d", "1/3", "2/3", 0.5], ["Co", "3j", 0.1041, 0.4, 0], ["Co", "3j", 0.3892, 0.2125, 0], ["Co", "3k", 0.0535, 0.7739, 0.5], ["Co", "3k", 0.5347, 0.1005, 0.5], ["P", "1e", "2/3", "1/3", 0], ["P", "3j", 0.0804, 0.6287, 0], ["P", "3k", 0.2556, 0.0434, 0.5]], "relaxed_in": "r²SCAN", "before_relaxation": {"source": "a guess, made by putting other elements into another crystal's structure, and relaxing or resizing it with learned potentials", "space_group": "P-6", "cell": {"a": 8.794, "c": 3.491}, "sites": [["Ta", "1a", 0, 0, 0], ["Ta", "1d", "1/3", "2/3", 0.5], ["Co", "3j", 0.1027, 0.3985, 0], ["Co", "3j", 0.3886, 0.214, 0], ["Co", "3k", 0.0552, 0.7734, 0.5], ["Co", "3k", 0.5355, 0.104, 0.5], ["P", "1e", "2/3", "1/3", 0], ["P", "3j", 0.0814, 0.6289, 0], ["P", "3k", 0.2554, 0.0449, 0.5]]}}, "notes_on_the_results": {"notes": ["Through its 6 P, each Ta shares faces with 2 Ta, edges with 12 Co, and corners with 18 Co. Through their 4 P, Co1 and Co3 each share edges with 3 Ta and 5 Co, and corners with 2 Ta and 14 Co (Co–P–Co 98 to 143°). Through its 4 P, Co2 shares edges with 1 Ta and 7 Co, and corners with 4 Ta and 12 Co (Co–P–Co 104 to 143°). Through its 5 P, Co4 shares edges with 1 Ta and 11 Co, and corners with 4 Ta and 12 Co (Co–P–Co 115 to 138°).", "The Co₂P in the mixture lies 50 meV per atom below a measured form, which is in space group Pnma (COD 9009202).", "The relaxed crystal is itself among the listed phases, one built by analogy with a form of Nb₂Co₁₂P₇."]}, "run_times": {"relaxation_and_ground_state": ["The learned potential PET-OMat, first guess at the structure, which DFT may not use (21 atoms): 8 s on 4 vCPUs (AMD EPYC).", "r²SCAN single point, 2 runs (21 atoms): 26 s (275 k-points, light settings) and 35 s (63 k-points, spin-polarised) on 4 vCPUs (AMD EPYC).", "r²SCAN single point, 17 runs (spin-polarised): from 15 s (21 atoms, 300 k-points, light settings) to 4.2 min (42 atoms, 150 k-points, light settings) on 16 vCPUs (AMD EPYC), summing to 21 min.", "r²SCAN relaxation, 3 runs (spin-polarised, 6 steps): from 33 s (21 atoms, 275 k-points) to 3.3 min (42 atoms, 96 k-points) on 16 vCPUs (AMD EPYC), summing to 6.1 min.", "r²SCAN single point, 3 runs (21 atoms, 275 k-points, spin-polarised, light settings): 3.5 to 4.3 min each on 16 vCPUs (AMD EPYC), summing to 12 min.", "r²SCAN single point (21 atoms, 275 k-points, spin-polarised, light settings): 4.3 min on 32 vCPUs (AMD EPYC).", "r²SCAN single point with band energies, 2 runs (21 atoms, 504 k-points, spin-polarised): 46 s (bands at 26 k-points) and 70 s (bands at 144 k-points) on 16 vCPUs (AMD EPYC).", "r²SCAN single point with density of states (21 atoms, 144 k-points, 1,152-point k-mesh for the density of states, spin-polarised): 45 s on 16 vCPUs (AMD EPYC).", "r²SCAN+SOC single point with density of states (21 atoms, 144 k-points, 1,152-point k-mesh for the density of states): 2.4 min on 16 vCPUs (AMD EPYC).", "Together these used 14 vCPU-hours."]}}